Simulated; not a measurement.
{"formula": "K2CeCdO4", "space_group": "P2/m", "property": "relaxed structure and formation energy", "method": {"name": "r²SCAN", "program": "dft", "known_error": "On oxides and halides in our tests, it missed measured formation enthalpies by 0.07 eV per atom and volumes by 1% on average. Its competing phases and elements may have used any of our builds. Put on one zero, their energies agreed within 0.13 meV per atom in nine of ten, but about one magnetic run in fifty ended in another state."}, "notes": ["A learned potential took the relaxation's first steps, and DFT finished it. No distortion of lower symmetry was looked for, except any that an order of spins or orbitals brings, so the crystal may be unstable against one.", "The hull is built from a list of measured and predicted phases of these elements, in the same method. Most of those were relaxed by a learned potential and then loosely by DFT, which in a few left the potential's cell as it was.", "A label such as K1 counts that element's sites, in the structure's order.", "The formation energy is relative to bcc K, fcc Ce, hcp Cd and O₂ molecules.", "Our list of phases has no other structure of this formula, so none was compared.", "The gap of an oxide of Zn, Cd, In or tetravalent Sn in r²SCAN is often half the real one."], "values": {"formation_energy_eV_per_atom": -2.272, "energy_above_hull_meV_per_atom": 23, "cohesive_energy_eV_per_atom": 4.54, "band_gap_eV": 2.25, "gap_is_direct": false, "least_direct_gap_eV": 2.29, "density_g_per_cm3": 5.08, "volume_Å3_per_atom": 16.13, "magnetic_order": "none", "dimensions_of_bonding": 3, "is_polar": false, "nearest_neighbours_Å": {"Ce–O": 2.22, "Cd–O": 2.38, "K–O": 2.66}, "neighbours": {"K1": "6 O (2 at 2.66 and 4 at 2.74 Å) [KO₆ octahedron, angles 74 to 106°]", "K2": "6 O (4 at 2.79 and 2 at 2.83 Å) [KO₆ octahedron, angles 79 to 101°]", "Ce": "6 O (2 at 2.22 and 4 at 2.31 Å) [CeO₆ octahedron, angles 80 to 100°]", "Cd": "6 O (4 at 2.38 and 2 at 2.42 Å) [CdO₆ octahedron, angles 82 to 98°]", "O1": "2 Ce at 2.31 Å, 1 Cd at 2.42 Å and 3 K (1 at 2.66 and 2 at 2.79 Å)", "O2": "1 Ce at 2.22 Å, 2 Cd at 2.38 Å and 3 K (2 at 2.74 and 1 at 2.83 Å)"}, "shortest_distances_of_other_pairs_Å": {"K–K": 3.43, "Ce–Cd": 3.43, "Ce–Ce": 3.55, "Cd–Cd": 3.55, "K–Ce": 3.63, "K–Cd": 3.63}, "lowest_mixture_of_other_formulas": [{"formula": "K2CeO3", "space_group": "C2/m", "share_of_atoms": 0.75, "formation_energy_eV_per_atom": -2.642, "structure_is_by_analogy": true}, {"formula": "CdO", "space_group": "Fm-3m", "share_of_atoms": 0.25, "formation_energy_eV_per_atom": -1.257, "structure_is_from": "the Materials Project"}], "energy_above_that_mixture_meV_per_atom": 23}, "structure": {"cell": {"a": 5.881, "b": 3.546, "c": 6.525, "beta": 108.47}, "sites": [["K", "1a", 0, 0, 0], ["K", "1e", 0.5, 0.5, 0], ["Ce", "1f", 0, 0.5, 0.5], ["Cd", "1g", 0.5, 0, 0.5], ["O", "2m", 0.214, 0, 0.6962], ["O", "2n", 0.2534, 0.5, 0.3094]], "relaxed_in": "r²SCAN", "before_relaxation": {"source": "a calculated one from the Alexandria database", "space_group": "P2/m", "cell": {"a": 5.989, "b": 3.568, "c": 6.606, "beta": 108.8}, "sites": [["K", "1a", 0, 0, 0], ["K", "1e", 0.5, 0.5, 0], ["Ce", "1f", 0, 0.5, 0.5], ["Cd", "1g", 0.5, 0, 0.5], ["O", "2m", 0.2086, 0, 0.6964], ["O", "2n", 0.2526, 0.5, 0.3107]]}}, "notes_on_the_results": {"notes": ["Through its 6 O, Ce shares edges with 2 Ce and 4 Cd. Through its 6 O, Cd shares edges with 4 Ce and 2 Cd. That count leaves out K.", "No moments survive from a start with parallel spins.", "The band gap is indirect, from the zone-boundary point k = (0.5, 0, 0) to the zone-boundary point k = (0, 0, 0.5). The least direct gap lies at the zone-boundary point k = (0.5, 0, 0). Here k is in the reciprocal axes of the conventional cell."]}, "run_times": {"relaxation_and_ground_state": ["The learned potential PET-MAD, first guess at the structure, which DFT may not use (8 atoms): 14 s on 4 vCPUs (AMD EPYC).", "r²SCAN single point, 2 runs (8 atoms): 15 s (80 k-points, spin-polarised) and 15 s (280 k-points) on 4 vCPUs (Intel Xeon).", "r²SCAN relaxation (8 atoms, 80 k-points, 6 steps): 20 s on 4 vCPUs (Intel Xeon).", "r²SCAN single point with band energies, 3 runs (8 atoms, 80 k-points): from 9 s (bands at 31 k-points) to 13 s (bands at 10 k-points) on 4 vCPUs (Intel Xeon), summing to 32 s.", "Together these used 6.4 vCPU-minutes."]}}